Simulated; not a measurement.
{"formula": "LiYbP4O12", "space_group": "C2/c", "property": "Bader charges", "method": {"name": "r²SCAN, with Bader's analysis of the density", "program": "our DFT code", "known_error": "In our tests on over 100 crystals, our DFT code's and VASP's mean charges of an element differed by 0.01 e in the median, and by about 0.3 e at most, in perchlorates, where our DFT code's match a calculation with all the electrons."}, "notes": ["Sites are numbered by element in the order of the structure's list, and are given only where an element's atoms differ by 0.05 e or more.", "A Bader charge is not an oxidation state: in a salt it's usually smaller, and in an alloy it also counts how the atoms share the space.", "Our own script averages the atoms' charges, and gives any maximum of the density on a bond between two like atoms of a non-metal or metalloid to those atoms.", "The values leave out spin–orbit coupling.", "The remaining notes are on the crystal's structure and ground state.", "r²SCAN binds trivalent Yb too weakly, by about 0.6 eV for each Yb atom beyond its usual error, and divalent YbCl₂ by 0.4, in our tests against measurement. It also puts Yb's filled 4f levels too high, which narrows the gap of a compound of divalent Yb or closes it.", "Beside the open 4f shell of trivalent Ce, Eu or Yb, the gap in r²SCAN usually opens at the 4f levels, and was 4 to 8 times too narrow in our tests on five oxides.", "With spin–orbit coupling a gap in r²SCAN is usually too narrow, so it needn't be nearer the real one than the gap without.", "r²SCAN can choose the wrong magnetic order, or give one to a crystal that really has none."], "caution": "The crystal's structure or ground state is in some doubt; see the notes after the results.", "values": {"mean_charges_e": {"Li": 0.91, "Yb": 2.36, "P": 3.89, "O": -1.57}, "charges_of_unlike_sites_e": {"O1": -1.57, "O2": -1.56, "O3": -1.54, "O4": -1.53, "O5": -1.61, "O6": -1.6}, "mean_basin_volumes_Å3": {"Li": 3.1, "Yb": 12.1, "P": 2.8, "O": 15.8}}, "structure": {"cell": {"a": 16.169, "b": 7.014, "c": 9.499, "beta": 125.98}, "sites": [["Li", "4e", 0, 0.2067, 0.25], ["Yb", "4e", 0, 0.702, 0.25], ["P", "8f", 0.1365, 0.0528, 0.1573], ["P", "8f", 0.1454, 0.3496, 0.5969], ["O", "8f", 0.0642, 0.0039, 0.2018], ["O", "8f", 0.0693, 0.4178, 0.4156], ["O", "8f", 0.1122, 0.2172, 0.0398], ["O", "8f", 0.1269, 0.3807, 0.7311], ["O", "8f", 0.1557, 0.1254, 0.5765], ["O", "8f", 0.2451, 0.0783, 0.3406]], "relaxed_in": "r²SCAN", "starting_structure": "a measured one from the Crystallography Open Database"}, "ground_state": {"method": "r²SCAN", "program": "our DFT code", "energy_above_hull_meV_per_atom": 0, "magnetic_order": "ferromagnetic", "kind_of_order_is_decided_in_this_method": false}, "notes_on_the_results": {"notes": ["The remaining notes are on the crystal's structure and ground state.", "One compound that might be among its lowest competing phases, YbP₃O₉ (space group R-3, with 104 atoms in its primitive cell), went uncalculated, so the energy above the hull may be too low.", "The magnetic order is undecided, since the lowest states are too close to rank with confidence."]}, "run_times": {"this_property": ["Our DFT code, r²SCAN single point with Bader charges (36 atoms, 96 k-points, spin-polarised): 2.5 min on 16 vCPUs (AMD EPYC)."]}}